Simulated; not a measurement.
{"formula": "Na2U2SiO8F2", "space_group": "I4_1/amd", "property": "infrared spectrum", "method": {"name": "r²SCAN, from the harmonic vibrations at Γ and the Born charges", "program": "dft", "known_error": "In our tests of r²SCAN on 200 measured infrared and Raman lines of 41 crystals, half of the frequencies were within 1.6% and nine in ten within 7%, soft ones worst, but no intensity was compared with a measurement."}, "notes": ["By symmetry, the optical modes are 6A1g + 7B1g + 2B2g + 11Eg, seen in Raman spectra alone; 8A2u + 13Eu, seen in infrared spectra alone; and 3A1u + 2A2g + 3B1u + 8B2u, seen in neither.", "Only a few kinds of bond are examined in naming a mode's motion, so it may also stretch others.", "The lines are at their harmonic, transverse frequencies. Stability away from Γ wasn't calculated. Intensities are areas, averaged over directions and for a mole of the formula as it's written. A relative one has the largest as 100, and is null where symmetry forbids the line. Brackets give the direction of the field that is absorbed. Only the main shares of the kinetic energy are given.", "In our test on UO₂F₂, two programs' U–O stretches differed by 5 to 7%.", "The values leave out spin–orbit coupling.", "The remaining notes are on the crystal's structure and ground state.", "Where empty 5f levels set the gap, that in r²SCAN can be far narrower than a hybrid functional's, and we haven't tested it against measurement.", "With spin–orbit coupling a gap in r²SCAN is usually too narrow, so it needn't be nearer the real one than the gap without."], "caution": "Some of these results are doubtful; see the notes after them.", "structure": {"origin_choice": 2, "cell": {"a": 6.96, "c": 18.433}, "sites": [["Na", "8c", 0, 0, 0], ["U", "8e", 0, 0.25, 0.2014], ["Si", "4b", 0, 0.25, 0.375], ["O", "16h", 0, 0.0108, 0.7971], ["O", "16h", 0, 0.0732, 0.4324], ["F", "8e", 0, 0.25, 0.0815]], "relaxed_in": "r²SCAN", "starting_structure": "a measured one from the Crystallography Open Database"}, "values": {"infrared_active_lines": 21, "strongest_line_cm-1": 866, "its_intensity_km_per_mol": 3573, "total_intensity_km_per_mol": 9632, "highest_polar_longitudinal_frequency_cm-1": 1033, "lines": [{"frequency_cm-1": 17, "symmetry": "B1u", "relative_intensity": null, "raman_active": false, "kinetic_energy": "O 95%"}, {"frequency_cm-1": 56, "symmetry": "Eu (⊥ c)", "relative_intensity": 0, "raman_active": false, "kinetic_energy": "U 72%, O 15%"}, {"frequency_cm-1": 79, "symmetry": "Eg", "relative_intensity": null, "raman_active": true, "kinetic_energy": "U 80%"}, {"frequency_cm-1": 86, "symmetry": "Eu (⊥ c)", "relative_intensity": 0, "raman_active": false, "kinetic_energy": "Na 66%, F 18%"}, {"frequency_cm-1": 89, "symmetry": "Eu (⊥ c)", "relative_intensity": 1, "raman_active": false, "kinetic_energy": "Na 48%, F 28%, O 22%"}, {"frequency_cm-1": 99, "symmetry": "A1g", "relative_intensity": null, "raman_active": true, "kinetic_energy": "U 81%"}, {"frequency_cm-1": 104, "symmetry": "B1g", "relative_intensity": null, "raman_active": true, "kinetic_energy": "U 84%"}, {"frequency_cm-1": 106, "symmetry": "Eg", "relative_intensity": null, "raman_active": true, "kinetic_energy": "U 53%, O 35%"}, {"frequency_cm-1": 110, "symmetry": "B2u", "relative_intensity": null, "raman_active": false, "kinetic_energy": "U 72%, Na 19%"}, {"frequency_cm-1": 110, "symmetry": "Eg", "relative_intensity": null, "raman_active": true, "kinetic_energy": "F 54%, O 32%"}, {"frequency_cm-1": 111, "symmetry": "A1u", "relative_intensity": null, "raman_active": false, "kinetic_energy": "Na 99%"}, {"frequency_cm-1": 111, "symmetry": "Eu (⊥ c)", "relative_intensity": 1, "raman_active": false, "kinetic_energy": "Na 72%, F 23%"}, {"frequency_cm-1": 113, "symmetry": "B1u", "relative_intensity": null, "raman_active": false, "kinetic_energy": "Na 95%"}, {"frequency_cm-1": 113, "symmetry": "A2g", "relative_intensity": null, "raman_active": false, "kinetic_energy": "O 100%"}, {"frequency_cm-1": 124, "symmetry": "A2u (∥ c)", "relative_intensity": 2, "raman_active": false, "kinetic_energy": "Na 95%"}, {"frequency_cm-1": 129, "symmetry": "B2u", "relative_intensity": null, "raman_active": false, "kinetic_energy": "Na 77%"}, {"frequency_cm-1": 148, "symmetry": "Eu (⊥ c)", "relative_intensity": 17, "raman_active": false, "kinetic_energy": "F 53%, Na 35%"}, {"frequency_cm-1": 160, "symmetry": "A1u", "relative_intensity": null, "raman_active": false, "kinetic_energy": "O 100%"}, {"frequency_cm-1": 166, "symmetry": "Eg", "relative_intensity": null, "raman_active": true, "kinetic_energy": "F 63%, O 27%"}, {"frequency_cm-1": 193, "symmetry": "B2g", "relative_intensity": null, "raman_active": true, "kinetic_energy": "O 100%"}, {"frequency_cm-1": 198, "symmetry": "Eg", "relative_intensity": null, "raman_active": true, "kinetic_energy": "O 47%, F 44%"}, {"frequency_cm-1": 203, "symmetry": "Eu (⊥ c)", "relative_intensity": 0, "raman_active": false, "kinetic_energy": "O 45%, Na 36%"}, {"frequency_cm-1": 215, "symmetry": "B2u", "relative_intensity": null, "raman_active": false, "kinetic_energy": "Na 89%"}, {"frequency_cm-1": 219, "symmetry": "A2u (∥ c)", "relative_intensity": 5, "raman_active": false, "kinetic_energy": "Na 87%"}, {"frequency_cm-1": 223, "symmetry": "Eu (⊥ c)", "relative_intensity": 1, "raman_active": false, "kinetic_energy": "O 75%"}, {"frequency_cm-1": 223, "symmetry": "A2g", "relative_intensity": null, "raman_active": false, "kinetic_energy": "O 100%"}, {"frequency_cm-1": 249, "symmetry": "Eu (⊥ c)", "relative_intensity": 37, "raman_active": false, "kinetic_energy": "O 60%, U 18%"}, {"frequency_cm-1": 250, "symmetry": "A2u (∥ c)", "relative_intensity": 2, "raman_active": false, "kinetic_energy": "O 90%"}, {"frequency_cm-1": 253, "symmetry": "B1g", "relative_intensity": null, "raman_active": true, "kinetic_energy": "O 86%"}, {"frequency_cm-1": 258, "symmetry": "Eu (⊥ c)", "relative_intensity": 0, "raman_active": false, "kinetic_energy": "O 44%, F 42%"}, {"frequency_cm-1": 262, "symmetry": "Eg", "relative_intensity": null, "raman_active": true, "kinetic_energy": "O 69%, F 21%"}, {"frequency_cm-1": 265, "symmetry": "A1g", "relative_intensity": null, "raman_active": true, "kinetic_energy": "O 86%"}, {"frequency_cm-1": 276, "symmetry": "B1u", "relative_intensity": null, "raman_active": false, "kinetic_energy": "O 99%"}, {"frequency_cm-1": 282, "symmetry": "Eu (⊥ c)", "relative_intensity": 4, "raman_active": false, "kinetic_energy": "O 88%"}, {"frequency_cm-1": 283, "symmetry": "Eg", "relative_intensity": null, "raman_active": true, "kinetic_energy": "O 83%"}, {"frequency_cm-1": 287, "symmetry": "A2u (∥ c)", "relative_intensity": 13, "raman_active": false, "kinetic_energy": "O 55%, U 24%"}, {"frequency_cm-1": 289, "symmetry": "B2u", "relative_intensity": null, "raman_active": false, "kinetic_energy": "O 72%"}, {"frequency_cm-1": 290, "symmetry": "B2g", "relative_intensity": null, "raman_active": true, "kinetic_energy": "O 100%"}, {"frequency_cm-1": 294, "symmetry": "B1g", "relative_intensity": null, "raman_active": true, "kinetic_energy": "O 75%, Si 23%"}, {"frequency_cm-1": 305, "symmetry": "Eg", "relative_intensity": null, "raman_active": true, "kinetic_energy": "O 81%"}, {"frequency_cm-1": 331, "symmetry": "A1u", "relative_intensity": null, "raman_active": false, "kinetic_energy": "O 99%"}, {"frequency_cm-1": 409, "symmetry": "A2u (∥ c)", "relative_intensity": 12, "raman_active": false, "kinetic_energy": "F 92%"}, {"frequency_cm-1": 412, "symmetry": "A1g", "relative_intensity": null, "raman_active": true, "kinetic_energy": "F 92%"}, {"frequency_cm-1": 416, "symmetry": "B2u", "relative_intensity": null, "raman_active": false, "kinetic_energy": "F 79%"}, {"frequency_cm-1": 441, "symmetry": "A1g", "relative_intensity": null, "raman_active": true, "kinetic_energy": "O 100%"}, {"frequency_cm-1": 449, "symmetry": "B1g", "relative_intensity": null, "raman_active": true, "kinetic_energy": "F 89%"}, {"frequency_cm-1": 457, "symmetry": "Eu (⊥ c)", "relative_intensity": 0, "raman_active": false, "kinetic_energy": "O 66%, Si 32%"}, {"frequency_cm-1": 473, "symmetry": "Eg", "relative_intensity": null, "raman_active": true, "kinetic_energy": "O 62%, Si 34%"}, {"frequency_cm-1": 511, "symmetry": "B2u", "relative_intensity": null, "raman_active": false, "kinetic_energy": "O 87%"}, {"frequency_cm-1": 589, "symmetry": "B1g", "relative_intensity": null, "raman_active": true, "kinetic_energy": "O 68%, Si 29%"}, {"frequency_cm-1": 608, "symmetry": "A2u (∥ c)", "relative_intensity": 10, "raman_active": false, "kinetic_energy": "O 65%, Si 34%"}, {"frequency_cm-1": 777, "symmetry": "A2u (∥ c)", "relative_intensity": 2, "raman_active": false, "kinetic_energy": "O 94%"}, {"frequency_cm-1": 788, "symmetry": "B2u", "relative_intensity": null, "raman_active": false, "kinetic_energy": "O 100%"}, {"frequency_cm-1": 790, "symmetry": "B1g", "relative_intensity": null, "raman_active": true, "kinetic_energy": "O 98%"}, {"frequency_cm-1": 809, "symmetry": "A1g", "relative_intensity": null, "raman_active": true, "kinetic_energy": "O 98%"}, {"frequency_cm-1": 833, "symmetry": "Eg", "relative_intensity": null, "raman_active": true, "kinetic_energy": "O 87%"}, {"frequency_cm-1": 844, "symmetry": "Eu (⊥ c)", "relative_intensity": 27, "raman_active": false, "kinetic_energy": "O 86%"}, {"frequency_cm-1": 866, "symmetry": "Eu (⊥ c)", "relative_intensity": 100, "raman_active": false, "kinetic_energy": "O 62%, Si 38%", "motion": "stretches Si–O"}, {"frequency_cm-1": 894, "symmetry": "Eg", "relative_intensity": null, "raman_active": true, "kinetic_energy": "O 65%, Si 35%", "motion": "stretches Si–O"}, {"frequency_cm-1": 931, "symmetry": "B2u", "relative_intensity": null, "raman_active": false, "kinetic_energy": "O 100%", "motion": "stretches Si–O"}, {"frequency_cm-1": 931, "symmetry": "A1g", "relative_intensity": null, "raman_active": true, "kinetic_energy": "O 100%", "motion": "stretches Si–O"}, {"frequency_cm-1": 977, "symmetry": "A2u (∥ c)", "relative_intensity": 34, "raman_active": false, "kinetic_energy": "O 63%, Si 37%", "motion": "stretches Si–O"}, {"frequency_cm-1": 1057, "symmetry": "B1g", "relative_intensity": null, "raman_active": true, "kinetic_energy": "O 60%, Si 39%", "motion": "stretches Si–O"}]}, "ground_state": {"method": "r²SCAN", "program": "dft", "energy_above_hull_meV_per_atom": 0, "magnetic_order": "none"}, "notes_on_the_results": {"notes": ["The Born charges, as means over directions and each element's atoms, are 1.27 for Na, 5.13 for U, 3.71 for Si, −1.77 for O and −1.17 for F. A line's dipole needn't follow from the mean Born charges, since their principal values run from 0.95 to 1.53 for Na, from 4.37 to 6.52 for U, from 3.22 to 4.67 for Si, from −3.80 to −0.68 for O and from −2.04 to −0.56 for F.", "The lowest vibration at Γ, at 17 cm⁻¹, is too near zero to tell whether the crystal would distort."]}, "run_times": {"this_property": ["r²SCAN DFPT Γ-point phonons, permittivity and Born charges with their ground state (30 atoms, 32 k-points, 32-point k-mesh for the field's response in a reduced basis): 15 min on 16 vCPUs (AMD EPYC)."]}}